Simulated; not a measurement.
{"material": "amorphous SiO₂/largely crystalline HfO₂ with an oxide layer of 75% Ge and 25% Th", "family": "dipole layers between amorphous silica and largely crystalline hafnia", "design": {"dopant": "Ge", "codopant": "Th", "share": 25}, "added_cations_1e14_per_cm2": {"Ge": 5.44, "Th": 1.81}, "method": "Learned potentials made this structure. NEP89 quenched the two films, and PET-MAD relaxed them, and then, with every mass set to 25 u, melted the middle of the stack at 5000 K, held it at 3200 K for 4.5 ps, cooled it to 1400 K in 9 ps and then to 100 K, and relaxed it. r²SCAN at 500 eV (PAW, Γ point, dipole correction) then relaxed it for up to 12 steps, towards 0.12 eV/Å. Atoms tagged 0 stayed where the potentials put them, and those tagged 2 moved as one body. The undoped stacks' and crystalline oxides' values were calculated beforehand in the DFT code, with the same PAW files. A threshold shift is the vacuum step of a blank, which is the same stack with a layer of HfO₂, less this stack's.", "check_against_measurements": "This method missed its check: for six elements, differences between mean shifts were 0.32 V off, where 0.25 was allowed and predicting no change gives 0.44. That supports a large change's direction, and not its size. The other quantities are unchecked. No measured shift was compared for Ge. No measured shift was compared for Th.", "limits": "There is no silicon channel, gate metal or fixed charge, and the layer was put at the interface by hand. The potentials have no explicit long-range electrostatics. PET-MAD's energies favour large dipoles more than r²SCAN's do, so it probably exaggerates differences between layers. The slab's free faces can set its gap. The melt's height is fixed by an assumed volume for each oxide, which the added thickness mostly repeats.", "note": "This is one small glass. Its step scatters from glass to glass by 0.6 to 1.2 V, depending on the layer, so only the mean of many is a prediction. A state's shares are as the DFT code divides it among the atoms, and another division would give other shares.", "zero_of_the_shifts": "The blank only adds HfO₂ to HfO₂, which should shift nothing, yet its vacuum step lies 0.26 ± 0.05 V from that of the stack with no layer, for an unknown cause. So the zero of these shifts is unsure by about that much, and those from the blank were mostly more negative than the measured ones. This layer's mean shift is negative from the blank and positive from the stack with no layer, so the calculation doesn't show which way it moves a threshold.", "threshold_shift_of_all_cells_V": {"mean": -0.106, "standard_error": 0.07, "cells": 124, "mean_from_the_stack_with_no_layer": 0.166}, "r2SCAN": {"vacuum_step_hafnia_less_silica_eV": -1.293, "slab_gap_eV": 3.855, "highest_filled_state_shares": {"O": 0.93, "Si": 0.0, "Hf": 0.04, "Ge": 0.0, "Th": 0.02}, "lowest_empty_state_shares": {"O": 0.63, "Si": 0.02, "Hf": 0.09, "Ge": 0.24, "Th": 0.03}, "threshold_shift_V": -0.352, "largest_force_left_eV_per_angstrom": 0.118, "dopants": {"Ge": {"effective_coordination_number": 3.97, "oxygen_bond_angstrom": 1.757, "share_of_its_oxygens_on_Si": 0.16, "share_of_its_oxygens_on_Hf": 0.58}, "Th": {"effective_coordination_number": 5.2, "oxygen_bond_angstrom": 2.304, "share_of_its_oxygens_on_Si": 0.3, "share_of_its_oxygens_on_Hf": 0.7}}, "Si_O_Si_bridges": 43, "oxygens_on_one_Si": 10, "O_O_bonds": 0}, "structure_from_the_learned_potentials": {"cell_angstrom": [10.5, 10.5, 29.0], "elements": "O O O O O O Si Si Si O O O Si O Si Si Si Si O O O O O Si O O O Si O O Si O O O Si O O O Si O O Si O O O O O Si Si O Si O O O O O Si O O Si O Si O Si Si Si O O Si O O O O Hf Hf O Hf Hf O O Hf O O O Hf O O O O O O O Hf O Hf O O O O O Hf Hf O O O Hf Hf Hf O Hf O Hf O O O Hf O Hf O O O O O Hf O O O O O Hf O O Hf O Hf O O O Hf O O Hf Hf O Ge Ge O O O O Ge O O Ge Ge O Ge Th O O O O O O O O O Th", "tags": "110011000000110100011000011101011011011011000001000010111000010101010111122221121222212121222121212221222112111121121212212111122212111111112212111111111111111111111111", "positions_angstrom": [[1.157, 7.553, 10.991], [3.09, 5.39, 10.588], [2.245, 6.961, 5.793], [9.739, 0.756, 5.006], [0.027, 1.108, 13.825], [7.574, 10.167, 9.478], [4.377, 3.445, 6.574], [8.325, 4.834, 6.354], [2.793, 5.748, 6.721], [3.972, 4.904, 5.942], [1.731, 2.239, 8.644], [9.006, 8.667, 5.334], [8.519, 0.742, 10.216], [5.135, 4.892, 16.16], [6.05, 4.673, 8.582], [10.5, 0.618, 12.314], [5.438, 9.182, 6.41], [8.047, 7.608, 6.131], [8.058, 1.578, 6.777], [0.826, 1.586, 11.235], [4.07, 7.836, 10.214], [2.16, 9.079, 7.543], [0.265, 2.458, 6.583], [9.608, 6.411, 8.365], [4.755, 3.789, 8.134], [7.284, 4.245, 9.519], [4.98, 8.772, 12.533], [1.388, 9.144, 11.044], [3.973, 8.956, 5.735], [3.242, 8.618, 17.892], [6.451, 1.424, 6.654], [9.74, 1.131, 9.208], [3.334, 6.459, 12.967], [10.213, 9.863, 7.213], [10.419, 6.555, 11.284], [9.947, 3.478, 10.022], [1.187, 9.284, 5.136], [9.191, 7.082, 12.213], [2.458, 5.384, 12.106], [9.506, 5.06, 7.467], [9.618, 6.114, 9.938], [2.767, 8.963, 16.346], [5.422, 9.258, 8.053], [1.712, 4.614, 7.193], [3.032, 2.526, 6.46], [6.487, 8.022, 6.004], [5.645, 2.652, 5.942], [3.917, 6.392, 9.556], [9.346, 2.083, 5.917], [3.34, 6.514, 8.034], [2.411, 8.58, 6.007], [6.914, 4.845, 7.201], [9.057, 0.262, 11.66], [8.411, 7.38, 7.74], [0.715, 9.587, 9.64], [0.659, 9.641, 12.374], [0.403, 2.141, 9.74], [0.404, 7.352, 8.136], [8.251, 6.157, 5.417], [1.647, 2.975, 7.215], [6.047, 0.08, 5.851], [4.325, 9.151, 11.108], [5.942, 1.275, 8.187], [8.356, 3.593, 10.508], [10.173, 9.781, 5.592], [6.023, 10.389, 9.039], [8.738, 3.546, 5.433], [5.176, 10.317, 10.396], [0.667, 8.96, 8.157], [6.521, 6.373, 13.331], [2.848, 9.752, 11.24], [7.742, 2.1, 10.623], [0.229, 3.294, 15.177], [2.048, 4.432, 22.462], [9.045, 4.426, 22.468], [0.296, 0.291, 22.17], [0.301, 7.016, 23.563], [8.846, 5.075, 18.604], [0.288, 1.495, 18.157], [7.299, 5.541, 22.183], [7.418, 7.796, 19.866], [7.299, 0.292, 22.177], [5.55, 5.872, 23.994], [0.28, 3.012, 21.979], [3.797, 1.763, 23.563], [7.051, 6.209, 18.295], [2.046, 0.623, 23.98], [2.274, 1.838, 19.96], [5.545, 3.06, 23.947], [2.108, 9.398, 20.314], [2.056, 8.316, 23.926], [3.815, 8.265, 21.974], [0.292, 1.764, 23.562], [9.143, 6.771, 19.79], [3.806, 7.018, 23.562], [5.666, 7.015, 20.325], [9.052, 8.313, 23.94], [8.8, 8.044, 15.783], [2.052, 5.876, 23.986], [2.039, 3.062, 23.929], [5.551, 9.677, 22.458], [0.388, 8.134, 19.758], [9.048, 0.618, 23.988], [3.8, 0.292, 22.168], [5.556, 8.314, 23.938], [7.2, 2.59, 19.847], [4.812, 7.384, 13.865], [5.551, 4.427, 22.47], [1.211, 8.641, 15.857], [3.938, 7.779, 19.9], [2.091, 4.323, 20.316], [7.099, 1.444, 16.537], [5.542, 0.617, 23.986], [9.114, 1.587, 20.116], [2.693, 0.11, 16.501], [7.295, 1.764, 23.57], [6.015, 7.411, 16.138], [9.047, 9.677, 22.461], [0.31, 4.231, 18.503], [9.054, 5.87, 23.992], [3.805, 3.013, 21.981], [3.307, 3.778, 18.036], [3.803, 5.54, 22.178], [9.132, 0.135, 18.693], [5.076, 1.754, 19.586], [2.811, 3.051, 15.524], [7.608, 3.533, 18.157], [9.038, 3.061, 23.946], [7.293, 3.01, 21.985], [2.049, 9.681, 22.454], [9.015, 9.311, 20.333], [0.297, 5.538, 22.177], [3.93, 3.291, 19.971], [8.975, 0.475, 16.591], [0.368, 2.691, 19.834], [8.955, 4.064, 20.35], [4.982, 9.521, 19.989], [5.167, 2.05, 16.648], [10.488, 7.012, 16.016], [5.686, 4.127, 20.358], [0.295, 8.263, 21.977], [7.303, 7.017, 23.569], [1.972, 5.424, 18.57], [7.305, 8.262, 21.98], [5.57, 6.148, 17.344], [7.307, 8.667, 16.432], [4.087, 6.25, 18.31], [7.236, 1.003, 18.479], [7.923, 2.883, 15.332], [9.162, 5.44, 14.205], [9.127, 4.087, 15.319], [6.581, 10.123, 15.822], [2.495, 4.052, 13.097], [1.732, 4.151, 14.675], [8.091, 5.857, 12.861], [1.481, 5.706, 15.418], [4.189, 3.439, 16.533], [3.424, 0.274, 18.903], [0.811, 5.411, 12.002], [8.242, 4.385, 11.923], [9.28, 5.265, 16.618], [7.617, 8.897, 18.163], [3.715, 8.331, 15.225], [5.451, 5.919, 9.384], [0.169, 9.384, 18.292], [2.045, 6.848, 19.959], [0.556, 6.791, 17.907], [0.542, 0.809, 15.947]]}, "structure_after_r2SCAN": {"cell_angstrom": [10.5, 10.5, 29.0], "elements": "O O O O O O Si Si Si O O O Si O Si Si Si Si O O O O O Si O O O Si O O Si O O O Si O O O Si O O Si O O O O O Si Si O Si O O O O O Si O O Si O Si O Si Si Si O O Si O O O O Hf Hf O Hf Hf O O Hf O O O Hf O O O O O O O Hf O Hf O O O O O Hf Hf O O O Hf Hf Hf O Hf O Hf O O O Hf O Hf O O O O O Hf O O O O O Hf O O Hf O Hf O O O Hf O O Hf Hf O Ge Ge O O O O Ge O O Ge Ge O Ge Th O O O O O O O O O Th", "tags": "110011000000110100011000011101011011011011000001000010111000010101010111122221121222212121222121212221222112111121121212212111122212111111112212111111111111111111111111", "positions_angstrom": [[1.269, 7.52, 10.947], [3.21, 5.343, 10.522], [2.245, 6.961, 5.793], [9.739, 0.756, 5.006], [-0.129, 0.971, 13.793], [7.584, 10.136, 9.393], [4.377, 3.445, 6.574], [8.325, 4.834, 6.354], [2.793, 5.748, 6.721], [3.972, 4.904, 5.942], [1.731, 2.239, 8.644], [9.006, 8.667, 5.334], [8.54, 0.676, 10.159], [5.394, 4.564, 16.041], [6.05, 4.673, 8.582], [10.449, 0.515, 12.281], [5.438, 9.182, 6.41], [8.047, 7.608, 6.131], [8.058, 1.578, 6.777], [0.763, 1.538, 11.231], [4.098, 7.848, 10.186], [2.16, 9.079, 7.543], [0.265, 2.458, 6.583], [9.608, 6.411, 8.365], [4.755, 3.789, 8.134], [7.248, 4.167, 9.526], [5.104, 8.703, 12.484], [1.453, 9.115, 11.032], [3.973, 8.956, 5.735], [3.43, 8.302, 17.779], [6.451, 1.424, 6.654], [9.754, 1.097, 9.16], [3.508, 6.333, 12.922], [10.213, 9.863, 7.213], [10.552, 6.502, 11.253], [9.947, 3.449, 9.963], [1.187, 9.284, 5.136], [9.385, 7.006, 12.262], [2.61, 5.294, 12.045], [9.506, 5.06, 7.467], [9.668, 6.104, 9.939], [2.92, 8.724, 16.273], [5.422, 9.258, 8.053], [1.712, 4.614, 7.193], [3.032, 2.526, 6.46], [6.487, 8.022, 6.004], [5.645, 2.652, 5.942], [3.974, 6.407, 9.524], [9.346, 2.083, 5.917], [3.34, 6.514, 8.034], [2.411, 8.58, 6.007], [6.914, 4.845, 7.201], [9.06, 0.079, 11.56], [8.411, 7.38, 7.74], [0.759, 9.578, 9.643], [0.701, 9.582, 12.361], [0.4, 2.109, 9.725], [0.404, 7.352, 8.136], [8.251, 6.157, 5.417], [1.647, 2.975, 7.215], [6.047, 0.08, 5.851], [4.383, 9.134, 11.112], [5.942, 1.275, 8.187], [8.367, 3.539, 10.482], [10.173, 9.781, 5.592], [6.026, 10.387, 9.027], [8.738, 3.546, 5.433], [5.21, 10.319, 10.399], [0.667, 8.96, 8.157], [6.741, 6.321, 13.334], [2.904, 9.726, 11.284], [7.797, 2.031, 10.636], [0.512, 3.062, 15.073], [2.238, 4.08, 22.326], [9.235, 4.074, 22.332], [0.486, -0.062, 22.034], [0.491, 6.663, 23.427], [9.036, 4.791, 18.501], [0.356, 1.258, 17.976], [7.489, 5.189, 22.047], [7.565, 7.498, 19.732], [7.489, -0.06, 22.041], [5.74, 5.52, 23.858], [0.47, 2.66, 21.843], [3.987, 1.41, 23.427], [7.254, 5.947, 18.142], [2.236, 0.27, 23.844], [2.438, 1.513, 19.772], [5.734, 2.708, 23.811], [2.328, 9.064, 20.193], [2.246, 7.963, 23.79], [4.005, 7.912, 21.839], [0.482, 1.412, 23.426], [9.306, 6.482, 19.674], [3.996, 6.666, 23.426], [5.852, 6.629, 20.199], [9.241, 7.961, 23.804], [8.97, 7.69, 15.651], [2.242, 5.524, 23.85], [2.229, 2.71, 23.793], [5.741, 9.325, 22.322], [0.573, 7.819, 19.622], [9.237, 0.265, 23.852], [3.99, -0.06, 22.032], [5.746, 7.962, 23.802], [7.374, 2.281, 19.698], [4.996, 7.284, 13.793], [5.74, 4.074, 22.335], [1.383, 8.374, 15.754], [4.137, 7.413, 19.787], [2.298, 4.003, 20.172], [7.314, 1.1, 16.336], [5.732, 0.265, 23.85], [9.276, 1.259, 20.0], [2.836, -0.138, 16.473], [7.485, 1.412, 23.434], [6.148, 7.146, 16.035], [9.236, 9.324, 22.325], [0.502, 3.942, 18.389], [9.244, 5.518, 23.856], [3.995, 2.661, 21.846], [3.5, 3.447, 17.872], [3.993, 5.187, 22.042], [9.288, -0.187, 18.566], [5.273, 1.431, 19.46], [3.123, 2.785, 15.295], [7.778, 3.288, 18.06], [9.228, 2.708, 23.81], [7.483, 2.658, 21.849], [2.239, 9.329, 22.319], [9.186, 8.996, 20.201], [0.487, 5.186, 22.041], [4.107, 2.974, 19.831], [9.151, 0.066, 16.446], [0.525, 2.38, 19.687], [9.168, 3.742, 20.221], [5.262, 9.137, 19.901], [5.397, 1.724, 16.499], [10.688, 6.726, 15.909], [5.863, 3.796, 20.223], [0.485, 7.911, 21.841], [7.493, 6.665, 23.433], [2.153, 5.122, 18.413], [7.495, 7.91, 21.844], [5.766, 5.841, 17.213], [7.495, 8.352, 16.294], [4.27, 5.921, 18.164], [7.43, 0.739, 18.281], [8.206, 2.592, 15.253], [9.429, 5.196, 14.114], [9.39, 3.814, 15.206], [6.783, 9.788, 15.616], [2.653, 3.92, 12.958], [2.003, 3.929, 14.586], [8.292, 5.766, 12.875], [1.772, 5.434, 15.439], [4.433, 3.124, 16.396], [3.659, -0.071, 18.83], [0.965, 5.348, 11.931], [8.287, 4.325, 11.891], [9.515, 4.965, 16.523], [7.805, 8.612, 18.02], [3.894, 8.205, 15.125], [5.515, 5.974, 9.324], [0.385, 9.128, 18.204], [2.231, 6.522, 19.824], [0.727, 6.518, 17.807], [0.68, 0.544, 15.836]]}, "run_times": ["melt and quench of 2 cells with the learned potential PET-MAD, 64 runs (168 atoms): 2,076 to 5,942 s each on 4 vCPUs (AMD EPYC, Intel Xeon).", "r²SCAN relaxation, 127 runs (168 atoms): 163 to 1,431 s each on 16 vCPUs (AMD EPYC, Intel Xeon).", "HSE06 single point, 4 runs (168 atoms): 518 to 877 s each on 16 vCPUs (AMD EPYC, Intel Xeon)."]}